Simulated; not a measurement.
{"formula": "ZrTaO4", "space_group": "P2_1/c", "property": "surface energy and work function", "of": {"face": "(0 1 0)", "termination": "O, with O at 0.09 Å and ZrTa at 1.02 Å beneath it as cut"}, "method": {"name": "r²SCAN on a slab", "program": "dft", "known_error": "In our r²SCAN tests on four faces of Fe and Ni, work functions were 0.25 to 1.0 eV too low, and Fe's mean surface energy matched measurement; other magnets' are untested."}, "notes": ["The slab was started in the crystal's magnetic order, and no other was tried at the face.", "The surface stress is rough: in our test on one face of a metal, it went from 0.8 to 1.9 N/m with the mesh and the thickness.", "The cut breaks 6.6 Ta–O (2.04 Å) and 6.6 Zr–O (2.09 Å) bonds per nm², for the two new faces together.", "The slab is bare and stoichiometric. A learned potential (PET-OMat) chose its cut and starting positions, from which r²SCAN relaxed it. A reconstruction may have been missed, and no other thickness was tried.", "The values leave out spin–orbit coupling.", "The remaining notes are on the crystal's structure and ground state.", "Without a U, r²SCAN can turn an insulating oxide or halide with moments into a metal.", "r²SCAN can give a metal moments that are too large, or that the real one lacks, and can choose the wrong order."], "caution": "Some of these results are doubtful; see the notes after them.", "structure": {"cell": {"a": 5.774, "b": 4.85, "c": 5.79, "beta": 114.03}, "sites": [["Zr", "2a", 0, 0, 0], ["Ta", "2d", 0.5, 0, 0.5], ["O", "4e", 0.1616, 0.1907, 0.3621], ["O", "4e", 0.3631, 0.7092, 0.6654]], "relaxed_in": "r²SCAN", "starting_structure": "a calculated one from the Alexandria database", "slab": {"atoms": 36, "thickness_A": 14.5, "surface_cell": {"a": 5.79, "b": 5.77, "gamma": 66.0}}}, "values": {"surface_energy_J_per_m2": 0.92, "work_function_eV": null, "tensile_surface_stress_averaged_over_directions_N_per_m": 0.7, "outer_atoms_move_out_from_slab_middle_A": {"O": -0.01}}, "ground_state": {"method": "r²SCAN", "program": "dft", "energy_above_hull_meV_per_atom": 117, "magnetic_order": "ferromagnetic", "kind_of_order_is_decided_in_this_method": false}, "notes_on_the_results": {"notes": ["The crystal has next to no gap, but the slab has one of 0.33 eV, and its Fermi level is taken at the middle of that. So its levels are unreliable, and aren't given as values.", "The remaining notes are on the crystal's structure and ground state.", "The magnetic order is undecided, since the lowest states are too close to rank with confidence."]}, "run_times": {"this_property": ["The learned potential PET-OMat, first guess at the structure, which DFT may not use (12 atoms): 9 s on 4 vCPUs (AMD EPYC).", "The learned potential PET-OMat, screening and relaxations of candidate slabs, 3 runs (at most 96 atoms): from 1.8 min (1 face) to 6.8 min (13 faces) on 16 vCPUs, summing to 11 min.", "r²SCAN relaxation in a fixed cell, 3 runs (spin-polarised, cell with vacuum): from 74 s (24 atoms, 56 k-points, 7 steps) to 3.8 min (36 atoms, 49 k-points, 9 steps) on 16 vCPUs, summing to 6.9 min.", "r²SCAN single point, 6 runs (spin-polarised): from 36 s (12 atoms, 1,400 k-points) to 6.7 min (36 atoms, 72 k-points, cell with vacuum) on 16 vCPUs, summing to 14 min.", "r²SCAN single point with band energies (36 atoms, 100 k-points, bands at 38 k-points, spin-polarised, cell with vacuum): 2.6 min on 16 vCPUs (AMD EPYC).", "Together these used 9.0 vCPU-hours.", "These runs were for 3 cuts of its faces together."]}}